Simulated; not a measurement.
{"formula": "MoOBr3", "space_group": "P2_1/c", "property": "relaxed structure and formation energy", "method": {"name": "r²SCAN+U+rVV10 (U = 2.7 eV on Mo)", "program": "dft", "known_error": "On oxides and halides with a U in our tests, it missed measured formation enthalpies by 0.03 eV per atom and volumes by 2% on average. Its competing phases and elements may have used any of our builds. Put on one zero, their energies agreed within 0.13 meV per atom in nine of ten, but about one magnetic run in fifty ended in another state."}, "notes": ["The hull is built from a list of measured and predicted phases of these elements, in the same method. Most of those were relaxed by a learned potential and then loosely by DFT, which in a few left the potential's cell as it was.", "The energies of the metals with a U, and of O₂, F₂ and Cl₂, each have a shift that is fitted to measured formation enthalpies.", "A label such as Br1 counts that element's sites, in the structure's order.", "The formation energy is relative to Mo's fitted energy, O₂'s fitted energy and solid Br₂.", "Our list of phases has no other structure of this formula, so none was compared.", "r²SCAN+U+rVV10 can choose the wrong magnetic order, or give one to a crystal that really has none.", "A U can give moments to a compound with one d electron that really has none, as it does the metal SrVO₃, and VO₂, whose ions really pair."], "caution": "Some of these results are doubtful; see the notes after them.", "values": {"formation_energy_eV_per_atom": -0.962, "energy_above_hull_meV_per_atom": 17, "band_gap_eV": 1.16, "gap_is_direct": false, "least_direct_gap_eV": 1.19, "density_g_per_cm3": 4.59, "volume_Å3_per_atom": 25.45, "magnetic_order": "antiferromagnetic", "kind_of_order_is_decided_in_this_method": false, "net_moment_μB_per_formula_unit": 0.0, "dimensions_of_bonding": 1, "is_polar": false, "nearest_neighbours_Å": {"Mo–O": 1.72, "Mo–Br": 2.44}, "neighbours": {"Mo": "2 O at 1.72 and 2.16 Å (173° apart) and 4 Br (2 at 2.44 and 2 at 2.64 Å) [MoO₂Br₄ octahedron, uneven bonds, angles 81 to 100°]", "O": "2 Mo at 1.72 and 2.16 Å (173° apart)", "Br1": "2 Mo at 2.64 Å (96° apart)", "Br2": "1 Mo at 2.44 Å", "Br3": "1 Mo at 2.44 Å"}, "shortest_distances_of_other_pairs_Å": {"Mo–Mo": 3.87}, "lowest_mixture_of_other_formulas": [{"formula": "MoBr3", "space_group": "R-3", "share_of_atoms": 0.533, "formation_energy_eV_per_atom": -0.895, "structure_is_by_analogy": true}, {"formula": "MoO3", "space_group": "P2_1/c", "share_of_atoms": 0.267, "formation_energy_eV_per_atom": -1.882, "structure_is_from": "the Materials Project"}, {"formula": "Br2", "share_of_atoms": 0.2}], "energy_above_that_mixture_meV_per_atom": 17}, "measured": ["Measured on MoOBr3 (phase not stated): formation enthalpy -464 kJ/mol, or -0.962 eV/atom.", "Measured on MoOBr3 (phase not stated): formation enthalpy -464 kJ/mol."], "structure": {"cell": {"a": 3.872, "b": 11.466, "c": 12.081, "beta": 108.4}, "sites": [["Mo", "4e", 0.2001, 0.1188, 0.1188], ["O", "4e", 0.3644, 0.6113, 0.3887], ["Br", "4e", 0.1073, 0.6092, 0.6092], ["Br", "4e", 0.1125, 0.1699, 0.61], ["Br", "4e", 0.3298, 0.1101, 0.3302]], "relaxed_in": "r²SCAN+U+rVV10 (U = 2.7 eV on Mo)", "before_relaxation": {"source": "a calculated one from the Materials Project", "space_group": "P2_1/c", "cell": {"a": 3.924, "b": 11.743, "c": 12.345, "beta": 108.04}, "sites": [["Mo", "4e", 0.2031, 0.1167, 0.1167], ["O", "4e", 0.3704, 0.6101, 0.3901], ["Br", "4e", 0.102, 0.6053, 0.6055], ["Br", "4e", 0.1063, 0.1783, 0.6069], ["Br", "4e", 0.3174, 0.1069, 0.3219]]}}, "notes_on_the_results": {"notes": ["DFT reaches this structure both by itself and after a learned potential has taken the relaxation's first steps. No distortion of lower symmetry was looked for, except any that an order of spins or orbitals brings, so the crystal may be unstable against one.", "Through its 2 O and 4 Br, Mo shares an edge with 1 Mo, and corners with 2 Mo (Mo–O–Mo 173°).", "The strongest bonds, judged by their lengths, form chains, and the shortest contact between those is Br–Br at 3.79 Å.", "The MoO₃ in the mixture lies 24 meV per atom below a measured form, which is in space group Pnma (COD 9014987).", "The magnetic order is undecided, since the lowest states are too close to rank with confidence.", "The gap depends on the order: in r²SCAN+U+rVV10 and on the same k-points, another state, with a net moment of 1.0 μB per formula unit, has a gap that is 0.39 eV narrower.", "Occupations of the d shells' natural orbitals, out of 1 for each spin, with U = 2.7 eV on Mo: Mo, majority 0.99, 0.47, 0.42, 0.40 × 2 and minority 0.46, 0.38, 0.32, 0.31, 0.21.", "The electrons with a U may settle in several states, and this is the lowest that a search found in this cell.", "The band gap is indirect, from a point near k = (0.26, 0.45, −0.2) to the zone-boundary point k = (0, 0.5, 0.5). The least direct gap lies at the zone-boundary point k = (0, 0, 0.5). Here k is in the reciprocal axes of the conventional cell.", "A U works against bonds between atoms of Mo or W, and favours moments in their place. In our tests the U stretched the Mo–Mo pairs of four halides 0.6 to 0.7 Å beyond their measured lengths, which r²SCAN alone missed by 0.2 to 0.3. It stretched two other crystals' by 0.2, and left several as they were. In this crystal, atoms of Mo or W have moments, and their polyhedra share edges or faces. Not all such neighbours really bond. But if these do, their moments, their couplings and the gap may be false, and a form with shorter bonds may be more stable. An oxide may also seem much more stable than it is: of 36 with such moments, the U lowered the energy above the hull in 28, and by over 100 meV per atom in 11.", "The gap in r²SCAN+U+rVV10 may be too narrow, but a U on Mo or W can also open a gap in a crystal that is really a metal."]}, "run_times": {"relaxation_and_ground_state": ["The learned potential PET-MAD, first guess at the structure, which DFT may not use (20 atoms): 12 s on 4 vCPUs (Intel Xeon).", "r²SCAN+U+rVV10 single point, 4 runs (20 atoms, 20 k-points, spin-polarised): 14 to 17 s each on 4 vCPUs (AMD EPYC 9R45), summing to 61 s.", "r²SCAN+U+rVV10 single point, 2 runs (20 atoms, 96 k-points, spin-polarised): 28 to 39 s each on 16 vCPUs.", "r²SCAN+U+rVV10 search for the lowest filling of the orbitals (20 atoms, 6 k-points, spin-polarised, light settings): 1.8 min on 16 vCPUs (AMD EPYC).", "r²SCAN+U+rVV10 search for the lowest filling of the orbitals, 2 runs (20 atoms, spin-polarised, light settings): 49 s (4 k-points) and 62 s (6 k-points) on 4 vCPUs.", "r²SCAN+U+rVV10 relaxation (20 atoms, 40 k-points, spin-polarised, 9 steps): 2.1 min on 4 vCPUs (Intel Xeon 6975P-C).", "r²SCAN+U+rVV10 relaxation (20 atoms, 12 k-points, spin-polarised, 6 steps): 5 s on one H100 GPU.", "r²SCAN+U+rVV10 relaxation, 2 runs (20 atoms, spin-polarised, 2 steps): 12 s (20 k-points) and 22 s (90 k-points) on 16 vCPUs.", "r²SCAN+U+rVV10 single point, 19 runs (light settings): from 8 s (20 atoms, 40 k-points) to 39 s (40 atoms, 24 k-points, spin-polarised) on 16 vCPUs (Intel Xeon), summing to 7.3 min.", "r²SCAN+U+rVV10 relaxation (20 atoms, 90 k-points, spin-polarised, 4 steps): 68 s on 16 vCPUs (Intel Xeon).", "r²SCAN+U+rVV10 single point with band energies, 3 runs (20 atoms, 90 k-points, spin-polarised): from 45 s (bands at 17 k-points) to 1.7 min (bands at 76 k-points) on 16 vCPUs (Intel Xeon), summing to 3.7 min.", "Together these used 4.5 vCPU-hours and 5 s of an H100."]}}